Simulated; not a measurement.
{"formula": "LiV4OF11", "space_group": "P1", "property": "orbital make-up of the electronic states", "method": {"name": "r²SCAN+U (U = 1 eV on V), with Löwdin's projections of the states", "program": "our DFT code", "known_error": "In our tests on eleven compounds of Cr to Ni, VASP's U, which acts on other orbitals than our DFT code's, gave the d states 1 to 9 points more of the valence edge, in one made the lowest empty state another band's, and moved the d states' centre up by up to 0.4 eV and the anion's p down by up to 0.6 in the five where those were compared, while another choice of orbitals often changes a share by 10 to 60% of itself."}, "notes": ["Our DFT code projects the states on free atoms' orbitals, made orthogonal by Löwdin's method, and our own script averages over energy, so counts and shares are approximate.", "A shell's centre is the mean energy of the middle 80% of its filled states, over all its element's atoms, and its marks are the means around their 10% and 90% points. Its count includes its share of the bonds, so a formally empty shell has one too.", "What a shell has below the lowest energy that is counted, as in the 2s bands of N, O and F, is left out, so its count can be short.", "Energies are from the valence-band top, and states are counted down to −12 eV. A shell may have gaps between its marks, so its centre is a mean and needn't be a level. Weight in a distant band can pull a mark far out, and the centre too.", "The U lowers the filled states of the shell that it acts on and raises the empty ones, so these figures depend on its size.", "The shares of the highest filled and the lowest empty state are means over any states that are degenerate with them. Those within 0.3 eV can differ, since a flatter band nearby can outweigh that state.", "The rest of the states lies in shells that aren't named, such as most elements' outer s, or in no orbital, as between the atoms. Most metals' empty p shells aren't projected on, so their neighbours' counts and shares take in part of that weight.", "The remaining notes are on the crystal's structure and ground state.", "In our tests on five chlorides and bromides, the gap in r²SCAN with a U was up to 1.5 eV too narrow. We have tested no fluoride, whose gap may be several eV too narrow.", "r²SCAN+U can choose the wrong magnetic order, or give one to a crystal that really has none."], "caution": "The crystal's structure or ground state is in some doubt; see the notes after the results.", "structure": {"cell": {"a": 5.054, "b": 5.394, "c": 7.434, "alpha": 94.99, "beta": 90.79, "gamma": 90.53}, "sites": [["Li", "1a", 0.0027, 0.0013, -0.004], ["V", "1a", 0.0028, 0.4181, 0.3134], ["V", "1a", 0.001, 0.4383, 0.8095], ["V", "1a", 0.4777, 0.8985, 0.8052], ["V", "1a", 0.5048, 0.9133, 0.3084], ["O", "1a", 0.1888, 0.7219, 0.8609], ["F", "1a", 0.1207, 0.401, 0.5532], ["F", "1a", 0.1858, 0.0911, 0.2331], ["F", "1a", 0.2796, 0.2101, 0.8813], ["F", "1a", 0.3126, 0.5997, 0.2493], ["F", "1a", 0.3841, 0.9215, 0.5509], ["F", "1a", 0.6377, 0.91, 0.0591], ["F", "1a", 0.6796, 0.5912, 0.7371], ["F", "1a", 0.6883, 0.2321, 0.3625], ["F", "1a", 0.8054, 0.1033, 0.7734], ["F", "1a", 0.8165, 0.7372, 0.3719], ["F", "1a", 0.8807, 0.4112, 0.0665]], "relaxed_in": "r²SCAN+U (U = 1 eV on V)", "starting_structure": "a calculated one from the Alexandria database"}, "values": {"filled_shells": {"V 3d": {"electrons_per_atom": 3.0, "centre_eV": -2.97, "lower_mark_eV": -7.2, "upper_mark_eV": -0.3}, "O 2p": {"electrons_per_atom": 4.9, "centre_eV": -3.94, "lower_mark_eV": -5.8, "upper_mark_eV": -3.0}, "F 2p": {"electrons_per_atom": 5.6, "centre_eV": -5.84, "lower_mark_eV": -7.3, "upper_mark_eV": -4.5}}, "shares_within_0.3_eV_of_the_valence_band_top_percent": {"V 3d": 83, "F 2p": 9, "O 2p": 7, "the rest": 1}, "shares_within_0.3_eV_of_the_conduction_band_bottom_percent": {"V 3d": 88, "F 2p": 11, "the rest": 1}, "shares_of_the_highest_filled_state_percent": {"V 3d": 79, "F 2p": 12, "O 2p": 7, "the rest": 1}, "shares_of_the_lowest_empty_state_percent": {"V 3d": 90, "F 2p": 9, "the rest": 1}, "other_spins_edge_below_the_valence_band_top_eV": 3.02, "other_spins_edge_above_the_conduction_band_bottom_eV": 1.37, "top_and_bottom_have_opposite_spins": false}, "ground_state": {"method": "r²SCAN+U", "program": "our DFT code", "energy_above_hull_meV_per_atom": 36, "magnetic_order": "ferromagnetic", "kind_of_order_is_decided_in_this_method": false}, "notes_on_the_results": {"notes": ["The remaining notes are on the crystal's structure and ground state.", "The magnetic order is undecided, since the lowest states are too close to rank with confidence.", "The gap depends on the order: in r²SCAN+U and on the same k-points, another state, with opposed spins and no net moment, has a gap that is 0.07 eV wider.", "The electrons with a U may settle in several states, and this is the lowest that a search found in this cell."]}, "run_times": {"this_property": ["Our DFT code, r²SCAN+U single point with density of states (17 atoms, 144 k-points, 968-point k-mesh for the density of states, spin-polarised): 2.5 min on 16 vCPUs (AMD EPYC)."]}}